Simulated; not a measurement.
{"formula": "Sr4Ir2Zn3", "space_group": "C2/m", "property": "electric field gradients and quadrupole couplings", "method": {"name": "r²SCAN", "program": "dft", "known_error": "These runs use's own PAW data, which differ from the ground state's."}, "notes": ["The gradients are for atoms at rest. Vzz is the tensor's principal value of largest size. A coupling is the size of eQVzz/h, for the isotope's tabulated quadrupole moment Q (Stone, IAEA, INDC(NDS)-0833, 2021). A site's number counts its element's sites in the structure's order.", "Spin–orbit coupling is left out, which can move the gradients at and beside Ir. In our tests it moved some heavy elements' by next to nothing, and Bi's in Bi₂Se₃ by over half."], "caution": "Some of these results are doubtful; see the notes after them.", "values": {"sites": {"Sr1": {"Vzz_1e21_V_per_m2": -4.91, "asymmetry": 0.33, "isotope": "87Sr", "quadrupole_coupling_size_MHz": 36.2, "highest_NQR_line_MHz": 5.99}, "Sr2": {"Vzz_1e21_V_per_m2": -4.98, "asymmetry": 0.15, "isotope": "87Sr", "quadrupole_coupling_size_MHz": 36.7, "highest_NQR_line_MHz": 6.11}, "Ir": {"Vzz_1e21_V_per_m2": 21.1, "asymmetry": 0.54, "Vzz_axis": "at 70° to its shortest bond (to Zn)", "isotope": "191Ir", "quadrupole_coupling_size_MHz": 416, "highest_NQR_line_MHz": 218}, "Zn1": {"Vzz_1e21_V_per_m2": 8.36, "asymmetry": 0.24, "isotope": "67Zn", "quadrupole_coupling_size_MHz": 24.7, "highest_NQR_line_MHz": 7.32}, "Zn2": {"Vzz_1e21_V_per_m2": 7.26, "asymmetry": 0.85, "isotope": "67Zn", "quadrupole_coupling_size_MHz": 21.4, "highest_NQR_line_MHz": 5.8}}}, "structure": {"cell": {"a": 16.437, "b": 4.127, "c": 7.544, "beta": 109.28}, "sites": [["Sr", "4i", 0.2313, 0, 0.1857], ["Sr", "4i", 0.4279, 0, 0.6337], ["Ir", "4i", 0.4096, 0, 0.0479], ["Zn", "2a", 0, 0, 0], ["Zn", "4i", 0.097, 0, 0.7654]], "relaxed_in": "r²SCAN", "starting_structure": "a calculated one from the Alexandria database"}, "ground_state": {"method": "r²SCAN", "program": "dft", "energy_above_hull_meV_per_atom": 54, "magnetic_order": "none"}, "notes_on_the_results": {"notes": ["By Löwdin's projections in the DFT code, Ir's d orbitals hold 8.46 electrons, and dxy + dx²−y² − (dxz + dyz)/2 − dz² is −0.04, with z along the axis of Vzz. These counts move charge from anions to cations, so they compare only between sites with like neighbours, and to about 0.03 electron. A positive imbalance makes Vzz more positive, but uneven p orbitals, which aren't counted, often outweigh it.", "The gradient at Ir is less sure than the known error says.", "At Sr1, Sr2, Zn1 and Zn2, a coarser mesh of k-points may change the gradient by up to a quarter, or by 0.04 × 10²¹ V/m² where it is small.", "Where the asymmetry is near 1, Vzz's sign and axis say little."]}, "run_times": {"this_property": ["r²SCAN single point with electric field gradients (9 atoms, 1,760 k-points): 73 s on 16 vCPUs (Intel Xeon).", "r²SCAN single point with electric field gradients on a coarser k-mesh as a check (9 atoms, 960 k-points): 3.6 min on 4 vCPUs (Intel Xeon).", "r²SCAN single point (9 atoms, 432 k-points): 21 s on 16 vCPUs (AMD EPYC).", "Together these used 39 vCPU-minutes."]}}